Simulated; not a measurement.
{"formula": "LaNpCl6", "space_group": "P-6", "property": "refractive index and optical absorption", "method": {"name": "r²SCAN+rVV10 by independent particles, moved to HSE06's gap, without excitons, local fields, phonons or spin–orbit coupling", "program": "dft", "known_error": "We have no test on magnets, and in our tests on 54 other crystals with direct gaps over 1.2 eV, it missed the refractive index measured below the gap by 3% on average."}, "notes": ["Spin–orbit coupling, which is left out, splits a partly filled f shell, and may change the gap and this spectrum markedly.", "The onsets share the error of HSE06's gap. We have no test on such magnets, and in our tests on four magnetic dioxides of actinides HSE06 missed the measured gap by 0.3 eV on average.", "The remaining notes are on the crystal's structure and ground state.", "A partly filled 5f shell has several states in r²SCAN, and a calculation can end in one that is up to 0.1 eV per atom above the lowest, with another gap and another ranking of the magnetic orders.", "The ground state's moments on neptunium are the spins alone, without the orbital moments that spin–orbit coupling brings. The real moments on neptunium, and their order, may be quite different, or they may vanish.", "r²SCAN puts the filled 5f levels of neptunium too high and the empty ones too low, so the real gap may be much wider than r²SCAN's, as it was by 1.5 to 2 eV in our tests of three dioxides.", "With spin–orbit coupling a gap in r²SCAN+rVV10 is usually too narrow, so it needn't be nearer the real one than the gap without.", "r²SCAN+rVV10 can choose the wrong magnetic order, or give one to a crystal that really has none."], "caution": "Some of these results are doubtful; see the notes after them.", "structure": {"cell": {"a": 7.406, "c": 4.335}, "sites": [["La", "1a", 0, 0, 0], ["Np", "1d", "1/3", "2/3", 0.5], ["Cl", "3j", 0.0554, 0.4228, 0], ["Cl", "3k", 0.2826, 0.2514, 0.5]], "relaxed_in": "r²SCAN+rVV10", "starting_structure": "a calculated one from the Open Quantum Materials Database"}, "values": {"refractive_index_at_long_wavelengths": 1.85, "electronic_permittivity": 3.42, "refractive_index_at_589_nm": 1.88, "refractive_index_at_589_nm_by_polarisation": {"across c": 1.86, "along c": 1.9}, "birefringence_at_long_wavelengths": 0.035, "birefringence_at_589_nm": 0.037, "abbe_number": 47, "onset_of_direct_absorption_at_1_per_μm_eV": 3.92, "onset_above_band_gap_eV": 0.02, "onset_of_direct_absorption_at_10_per_μm_eV": 6.38, "direct_absorption_at_589_nm_per_μm": 0, "efficiency_of_an_ideal_solar_cell_0.5_μm_thick_by_direct_absorption_percent": 0.0}, "ground_state": {"method": "r²SCAN+rVV10", "program": "dft", "energy_above_hull_meV_per_atom": 25, "magnetic_order": "antiferromagnetic"}, "notes_on_the_results": {"notes": ["Every transition is moved up by 2.39 eV, which makes the least direct gap 3.92 eV, as in HSE06. The band gap in HSE06 is 3.89 eV, and without phonons nothing is absorbed between the two.", "The transition across r²SCAN+rVV10's least direct gap is forbidden or nearly so: its Kane energy 2|p|²/m is under 0.01 eV. No transition at that point up to 3.0 eV higher has a mean Kane energy of 1 eV.", "Some polarisation reaches 1 per μm at 3.92 eV, and each has done so by 4.28 eV. But they don't all reach it at once until 4.63 eV. By axis, it is first reached at 4.27 eV across c and 3.92 eV along c.", "Up to 11 eV, the mean ε₂, smoothed by 0.1 eV, has peaks of 0.20 at 4.7 eV, 0.98 at 6.5 eV, 1.9 at 7.3 eV and 7.0 at 10.4 eV.", "The shift exceeds the gap that it corrects, so the strength of the absorption near the edge is uncertain. Where that absorption is strong, the index is uncertain too, even at long wavelengths. In a magnet one shift for all transitions is crude, and those within an ion's own shell, which colour many such crystals, are missing. With Np, spin–orbit coupling could lower the edge by anything from almost nothing to about 1.2 eV, and no value from this spectrum is corrected for that. If p, d or f levels of Np form a band edge, spin–orbit coupling mixes them, which can brighten a weak or forbidden transition, though not one that parity forbids, and can shrink the spread between polarisations. r²SCAN+rVV10 misplaces the f levels of La and Np, so the transitions from or to them are unreliable."]}, "run_times": {"this_property": ["HSE06 single point with band energies, 2 runs (16 atoms, 3×3×3 k-mesh, bands at 5 k-points, spin-polarised): 7.4 to 15 min each on 16 vCPUs (Intel Xeon).", "PBEsol+U single point, 2 runs (16 atoms, 2×2×2 k-mesh, spin-polarised): 13 to 24 s each on 4 vCPUs (Intel Xeon).", "PBEsol+U search for the lowest filling of the orbitals (16 atoms, 2×2×2 k-mesh, spin-polarised, light settings): 1.7 min on 4 vCPUs (Intel Xeon).", "r²SCAN+rVV10 single point with independent-particle optics, 2 runs (16 atoms, 5×5×5 k-mesh, spin-polarised): 3.0 min (1 k-point for the optics, 77 empty bands) and 17 min (123 empty bands, k·p interpolation between the k-points) on 16 vCPUs (Intel Xeon).", "Together these used 11 vCPU-hours."]}}